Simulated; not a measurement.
{"defect": "a vacancy of O", "passivant": "2 F", "place": "5.5 Å into the amorphous SiO₂ from interface 1, amorphous HfO₂ under amorphous SiO₂", "stack": "amorphous HfO₂ on amorphous SiO₂", "series": ["the passivants of one O vacancy (at O168, a vacancy of O) in a stack of amorphous HfO₂ on amorphous SiO₂, by the passivant", "2 F at the O vacancy of amorphous SiO₂ in a stack of amorphous HfO₂ on amorphous SiO₂, by its depth at interface 1, amorphous HfO₂ under amorphous SiO₂"], "model": "The clean cell has 225 atoms and is 11.0 × 11.0 Å in the plane. It repeats 12 Å of amorphous HfO₂ and 12 Å of amorphous SiO₂, with no vacuum. The periodic stack has 12 Å of amorphous HfO₂ and 12 Å of amorphous SiO₂, with two abrupt interfaces and no hydrogen. Both glasses were melted and quenched together, with walls to keep their cations from mixing, on the learned potential NEP89, and then annealed on the learned potential PET-MAD, while a restraint kept the layers from polarising along the normal. This one was chosen from 12 that r²SCAN relaxed, by their energies, gaps, built-in fields and odd coordinations. r²SCAN aged it by keeping whichever of 441 local disturbances lowered it, and relaxed its atoms and its period at a fixed area. It is one model of many possible local structures.", "method": "Plane-wave PAW DFT in our DFT code, with waves that fade out about a cutoff of 510 eV and end at 561, the one k-point (¼, ¼, ¼) and 0.01 eV of Gaussian smearing. The meta-GGA r²SCAN and the screened hybrid HSE06 each relaxed all the atoms, at a fixed lattice. The learned potential PET-MAD, which knows no charge, relaxed 48 starts of the bare defect and 54 with the passivant, and proposed their forms. Rough neutral single points, and then the relaxed states' orbitals, suggested which charges could be stable with the Fermi level between about -0.8 and 6.7 eV on HSE06's scale below. No charge past ±4 was tried, nor past ±2 in a cell that differs from the clean one only by an O atom or an added H. r²SCAN relaxed the likeliest forms, and any that were built by rule, with the charge +2, +1 or 0 when bare and +4, +3, +2, +1 or 0 with the passivant. In each charge that the bare defect or the passivated one held, it also relaxed any new form among the lowest two that another learned potential found from those forms and 32 or more distortions. For the bare and the passivated defect that search had two rounds, whose starts and forms are counted together, repeats included. The second had more and other distortions, and handed up to twice as many forms to r²SCAN. HSE06 relaxed the lowest of them, and further starts. Each charge's lowest state was then solved again with a free spin and a search for lower electronic states. A charge counts only if it stays at the defect, and its periodic images are removed by this study's own solution of Komsa and Pasquarello's model for layered dielectrics. The single points are only of the charges that HSE06 holds. So small a cell can't show a shallow level. A layer's band edges are calculated apart, in the same functional on a k-mesh, and lined up by the potential at its inner atoms. They are the bulk material's, and lack a thin layer's confinement, though a monolayer's are those of the lone sheet. A crystal's have r²SCAN's shift from spin–orbit coupling, which nothing else has, and a glass's lie in the tails of its bands. No energy has vibrations or temperature.", "known_errors": "Against 10 measured activation energies of H₂'s reaction with dangling bonds and of the H's loss, with zero-point terms, HSE06 was 0.35 eV off on average (16% of their size). That missed our marks, but beat predicting no change between like cases. The others' mean misses were: HISS 0.36 eV (17%), r²SCAN 0.39 eV (18%). At the Si and Ge of a channel, its barriers counted from H₂ in the gas were on average 0.33 eV too low (21%), and its energies to free an H atom 0.48 eV too high (18%). Some of the measured barriers count from H₂ dissolved in the oxide, which could move that first error by 0.1 eV (6%) either way. Those are all in Si, SiGe, SiC or SiO₂, and no other material's, passivant's or step's energy was checked. r²SCAN's anharmonic X–H stretches were on average 2.6% from 12 measured ones, some of them on free surfaces. That failed our check, as it did no better between like cases than predicting no change. Against 10 measured levels of dangling bonds at Si and SiC under SiO₂, HSE06 was 0.58 eV off on average (28% of the gap). That failed our check, as it did no better between like cases than predicting no change. On Si its +1/0 levels were on average 0.31 eV too low (28%), and its 0/−1 levels 0.13 eV too high (12%). On SiC those of a C adatom over a second-layer C, which may not be the measured centre, were 2.01 eV too high (62%). Against 46 measured levels of main-group defects in bulk crystals, placed in the middle of such stacks' channels, HSE06 gave a value for 43, and was 0.13 eV off on average (7% of the gap). That missed our marks, but beat predicting no change between like cases. Against 24 measured levels of transition metals placed likewise, HSE06 was 0.18 eV off on average (13% of the gap). That passed our check. Against 9 measured levels in insulators, which are less surely assigned, HSE06 gave a value for 7, and was 0.54 eV off on average (8% of the insulator's calculated gap), mostly too low. That missed our marks, but beat predicting no change between like cases. Against 36 measured valence offsets at insulators, HSE06 was 0.73 eV off on average (36% of their size), mostly too low. That missed our marks, but beat predicting no change between like cases. HSE06's isotropic hyperfine couplings were a median of 22% from 9 measured ones. That missed our marks, but beat predicting no change between like cases. This stack's HSE06 barrier for holes from amorphous HfO₂ into amorphous SiO₂, as a mean over its interfaces, is 0.37 eV (36%) under the median of 2 laboratories' measurements. A 4×4 k-mesh moved r²SCAN's formation energies of seven defects by up to 0.03 eV (about 1%) in a stack on Si that is 12 Å wide, and a Si vacancy's by 0.18 eV (about 5%) in one of 11 Å. The search for forms had one round unless the method says two, and it can miss a lower one, above all in a glass. After one round, a harder search put some charge over 0.1 eV lower in r²SCAN in 18 of 70 random defects, by 0.55 eV on average (19% of those formation energies) and up to 1.3. After two, a third round did so in 8 of 50 others, by 0.47 eV on average (23% of those formation energies) and up to 1.0. A state with fewer than two unpaired electrons had our DFT code's light search for lower electronic states, and its standard one lowered none of 180 such states. In 139 defects, VASP's r²SCAN levels on the same structures differed by 0.02 eV on average (0.8% of the first layer's HSE06 gap). In 73 cases drawn at random, a wider search from another seed found a passivated form over 0.1 eV lower in r²SCAN for 21, by up to 3.44 eV (74% of its binding energy). In 69 cases, VASP's r²SCAN binding energy on the same structures differed by 0.03 eV on average (0.5%).", "notes": ["The lone interstitial: In HSE06's charge −1 it brings the new bond Si140–F226. Charge +1 is lower in part of the gap, with holes in a new bond between two of the stack's anions beside the F.", "Bare: The defect may have further levels in its own layer's wider gap, since a charge whose orbital lies in the bands of amorphous HfO₂ can't be kept on it here.", "With the passivant: Other charges were tried only in r²SCAN, which gave none that HSE06 took up. This cell can't show a shallow level.", "With the passivant: The defect may have further levels in its own layer's wider gap, since a charge whose orbital lies in the bands of amorphous HfO₂ can't be kept on it here."], "conventions": "Edges, levels and orbitals count from each functional's own valence edge of amorphous HfO₂, where that layer comes nearest to the bare defect, though a lone interstitial inside that layer counts from the edge at its own place. A built-in field makes that edge vary with depth, which moves any energy that changes the charge. A binding energy is what it takes to remove the passivant, and a reaction energy is negative where passivation gives energy off. An energy at an edge or at mid-gap has the Fermi level there in amorphous HfO₂, and each defect in its lowest held charge. Atoms keep their numbers in the clean stack, added ones follow those, and z runs across the layers. Each near atom is at its periodic image nearest the defect, so a bond may cross the cell's edge. An IAO charge is an atom's charge in our DFT code's intrinsic atomic orbitals.", "band_edges_eV": {"HSE06": {"amorphous HfO₂": {"valence": 0.0, "conduction": 5.55}, "amorphous SiO₂": {"valence": -0.76, "conduction": 6.71}}, "HISS": {"amorphous HfO₂": {"valence": 0.0, "conduction": 6.36}, "amorphous SiO₂": {"valence": -0.87, "conduction": 7.67}}, "TASK": {"amorphous HfO₂": {"valence": 0.0, "conduction": 5.32}, "amorphous SiO₂": {"valence": -0.78, "conduction": 7.72}}, "r²SCAN": {"amorphous HfO₂": {"valence": 0.0, "conduction": 4.44}, "amorphous SiO₂": {"valence": -0.68, "conduction": 5.69}}}, "binding_energy_eV": {"against 2 free F atoms": {"with both in charge 0": {"HSE06": 9.23, "HISS": 9.53, "r²SCAN": 9.73}, "at the valence edge": {"HSE06": 6.45, "HISS": 5.67, "r²SCAN": 8.48}, "at mid-gap": {"HSE06": 9.23, "HISS": 9.53, "r²SCAN": 9.73}, "at the conduction edge": {"HSE06": 9.23, "HISS": 9.53, "r²SCAN": 9.73}}, "against 2 separate atoms of interstitial F, as found at one place 4.8 Å into the amorphous SiO₂": {"at the valence edge, with that as the fluoride ion": {"HSE06": 7.68, "r²SCAN": 7.57}, "at mid-gap, with that as the fluoride ion": {"HSE06": 4.91, "r²SCAN": 4.37}, "at the conduction edge, with that as the fluoride ion": {"HSE06": -0.64, "r²SCAN": -0.07}, "at the valence edge, with that in its lowest charge, which in HSE06 is +1": {"HSE06": 3.25, "r²SCAN": 5.41}}}, "reaction_energy_at_mid-gap_eV": {"exchanging atoms with F₂ molecules": {"HSE06": -7.68, "HISS": -8.24, "r²SCAN": -8.02}, "from 2 HF, giving off H₂": {"HSE06": -1.87, "HISS": -2.16, "r²SCAN": -2.38}}, "effect on the gap of amorphous HfO₂": {"bare, it has a deep level in the gap; with the passivant, it is neutral across the gap": ["HSE06", "HISS", "r²SCAN"]}, "lowest_held_charges_as_the_Fermi_level_rises_through_that_gap": {"bare": {"HSE06": ["+2", "0"], "HISS": ["+2", "0"], "TASK": ["+2", "0"], "r²SCAN": ["+2", "0"]}, "passivated": {"HSE06": ["0"], "HISS": ["0"], "r²SCAN": ["0"]}}, "charge_transition_levels_eV": {"bare": {"+2/+1, which are never the lowest together in HSE06": {"HSE06": 2.02, "HISS": 2.55, "TASK": 1.74, "r²SCAN": 1.14}, "+2/0": {"HSE06": 1.39, "HISS": 1.93, "TASK": 0.97, "r²SCAN": 0.62}, "+1/0, which are never the lowest together in HSE06": {"HSE06": 0.77, "HISS": 1.31, "TASK": 0.2, "r²SCAN": 0.11}}, "passivated": "No deep level was found."}, "agreement_of_the_functionals": {"spread_of_the_binding_energy_at_mid-gap": "0.50 eV, or 5% of HSE06's binding energy", "all_give_the_reaction_with_the_elements_one_sign": true, "all_give_one_effect_on_the_gap": true}, "bare_at_mid-gap_in_HSE06": [{"charge": "0", "net_spin_moment_mu_B": 0, "atoms": [{"atom": "Si121", "bonds_angstrom": {"O182": 1.616, "O165": 1.621, "O93": 1.632, "Si139": 2.329}, "bond_angles_degrees": [103.7, 105.5, 105.7, 109.8, 112.2, 119.2], "iao_charge": 1.37, "iao_charge_in_the_clean_stack": 1.83}, {"atom": "Si139", "bonds_angstrom": {"O217": 1.618, "O156": 1.62, "O51": 1.637, "Si121": 2.329}, "bond_angles_degrees": [96.1, 105.4, 106.1, 111.3, 117.1, 120.1], "iao_charge": 1.4, "iao_charge_in_the_clean_stack": 1.85}], "distances_across_the_defect_angstrom": {"Si121–Si139": 2.33}, "new_bonds_angstrom": {"Si121–Si139": 2.33}, "largest_move_of_a_host_atom_angstrom": {"within 5 Å": 0.39, "beyond": 0.2}, "localised_orbitals": [{"eV": 0.1, "spin": "both", "filling": 1.0, "share_on_the_near_atoms": 0.92, "largest_shares": {"Si121": 0.23, "Si139": 0.22, "O217": 0.12, "O182": 0.1}}], "included_correction_for_periodic_images_eV": 0.0}], "passivated_in_HSE06": [{"charge": "0", "net_spin_moment_mu_B": 0, "atoms": [{"atom": "F226", "bonds_angstrom": {"Si121": 1.569}, "iao_charge": -0.53}, {"atom": "F227", "bonds_angstrom": {"Si139": 1.572}, "iao_charge": -0.53}, {"atom": "Si121", "bonds_angstrom": {"F226": 1.569, "O165": 1.585, "O182": 1.597, "O93": 1.599}, "bond_angles_degrees": [105.3, 105.7, 107.5, 110.4, 113.1, 114.1], "iao_charge": 1.9, "iao_charge_in_the_clean_stack": 1.83}, {"atom": "Si139", "bonds_angstrom": {"F227": 1.572, "O156": 1.587, "O217": 1.597, "O51": 1.614}, "bond_angles_degrees": [107.1, 107.6, 108.8, 109.0, 109.5, 114.7], "iao_charge": 1.9, "iao_charge_in_the_clean_stack": 1.85}, {"atom": "Hf2", "bonds_angstrom": {"O97": 2.026, "O103": 2.038, "O108": 2.058, "O120": 2.091, "O89": 2.109, "O211": 2.176}, "iao_charge": 1.53, "iao_charge_in_the_clean_stack": 1.54}, {"atom": "O105", "bonds_angstrom": {"Hf31": 2.064, "Hf39": 2.145, "Hf29": 2.236}, "bond_angles_degrees": [107.2, 110.7, 141.4], "iao_charge": -0.79, "iao_charge_in_the_clean_stack": -0.77}, {"atom": "Hf5", "bonds_angstrom": {"O218": 2.047, "O63": 2.135, "O54": 2.19, "O212": 2.196, "O183": 2.201, "O213": 2.216, "O214": 2.259}, "iao_charge": 1.62, "iao_charge_in_the_clean_stack": 1.62}, {"atom": "O170", "bonds_angstrom": {"Si138": 1.616, "Hf21": 1.976}, "bond_angles_degrees": [149.1], "iao_charge": -0.85, "iao_charge_in_the_clean_stack": -0.86}], "distances_across_the_defect_angstrom": {"Si121–Si139": 3.75}, "new_bonds_angstrom": {"Hf9–O100": 2.51, "Hf14–O50": 2.25, "Hf39–O105": 2.14, "Si121–F226": 1.57, "Si139–F227": 1.57}, "broken_bonds_angstrom": {"Hf2–O105": 2.94, "Hf5–O170": 2.96, "Hf9–O204": 2.99, "Hf11–O69": 3.25, "Hf20–O50": 3.08, "Hf28–O89": 3.33}, "largest_move_of_a_host_atom_angstrom": {"within 5 Å": 0.99, "beyond": 0.75}, "included_correction_for_periodic_images_eV": 0.0, "near_atoms_angstrom": {"O156": [-0.38, -1.34, 0.14], "Si139": [-0.81, -0.44, -1.09], "O217": [-0.11, 1.0, -1.14], "F226": [1.03, 0.69, 1.13], "Si121": [2.46, 0.33, 0.59], "F227": [-2.37, -0.24, -1.01], "O51": [-0.44, -1.2, -2.47], "Si147": [-0.67, -2.47, 1.25], "O182": [2.63, 0.56, -0.99], "O87": [0.23, -2.06, 2.52], "O93": [2.89, -1.13, 1.06], "O111": [1.87, -2.99, -0.4], "O165": [3.45, 1.33, 1.32], "Si123": [2.87, -2.72, 0.84], "Si129": [-1.35, -0.96, -3.78], "O68": [-4.19, 0.55, 0.8], "O110": [-3.5, 2.26, -1.13], "Si155": [3.84, 0.43, -2.05], "O116": [-2.81, -1.48, -3.37], "O67": [2.89, 0.44, 3.78], "Si152": [-4.74, 1.54, -0.35], "Si138": [2.73, -0.56, 5.02], "O170": [1.76, 0.15, 6.1], "Hf21": [-0.07, 0.45, 6.79], "O213": [4.08, -0.85, 5.89], "O214": [2.89, -2.13, 7.72], "O54": [3.77, 1.91, 7.39], "Hf5": [4.0, -0.18, 8.0], "Hf31": [-1.1, 2.92, 8.58], "O212": [-5.33, -1.6, 7.88], "O63": [2.5, 0.5, 9.36], "O183": [-5.14, 0.89, 8.49], "O89": [-3.02, 2.6, 9.61], "O103": [-0.77, 1.85, 10.47], "O218": [4.29, -1.04, 9.84], "O105": [-1.42, 4.66, 9.64], "Hf39": [0.43, -5.34, 10.03], "O120": [-0.91, 2.37, -11.23], "Hf2": [-2.29, 2.63, 11.59], "Hf29": [-3.01, -5.26, 10.78], "O108": [-3.1, 0.85, -12.15], "O211": [-4.42, 3.03, 11.71], "O97": [-2.09, 4.57, 12.16]}}], "charges_tried_and_not_held_with_the_passivant": {"r²SCAN": {"+4": "a hole lay in the stack's own filled states, wholly or in part", "+3": "a hole lay in the stack's own filled states, wholly or in part", "+2": "the charge or a change of bonds went elsewhere in the stack"}}, "run_times": ["r²SCAN relaxation in our DFT code, 48 runs (224 to 226 atoms): 109 to 2,841 s each on 16 vCPUs (AMD EPYC, Intel Xeon).", "search of the defect's forms with the learned potential PET-MAD, 6 runs (224 to 226 atoms): 183 to 392 s each on 16 vCPUs (AMD EPYC, Intel Xeon).", "r²SCAN single point with a search for lower states in our DFT code, 8 runs (224 to 226 atoms): 203 to 711 s each on 16 vCPUs (AMD EPYC, Intel Xeon).", "r²SCAN rough single points on the proposed forms in our DFT code, 9 runs (224 to 226 atoms): 90 to 268 s each on 16 vCPUs (AMD EPYC, Intel Xeon).", "relaxations with a learned potential, and not DFT, 14 runs (224 to 226 atoms): 7 to 20 s each on one shared H100.", "HSE06 relaxation in our DFT code, 6 runs (224 to 226 atoms): 378 to 1,283 s each on 16 vCPUs (AMD EPYC, Intel Xeon 6975P-C, Intel Xeon Platinum 8488C).", "HSE06 single point with a search for lower states in our DFT code, 3 runs (225 to 226 atoms): 48 to 57 s each on one H200.", "HSE06 relaxation in our DFT code (224 atoms): 1,314 s on 32 vCPUs (Intel Xeon).", "HSE06 single point with a search for lower states in our DFT code, 3 runs (224 atoms): 947 to 2,074 s each on 32 vCPUs (AMD EPYC, Intel Xeon).", "HISS single point with a search for lower states in our DFT code, 3 runs (224 atoms): 1,051 to 1,500 s each on 32 vCPUs (AMD EPYC).", "HISS single point with a search for lower states in our DFT code (225 atoms): 75 s on one H200.", "TASK single point with a search for lower states in our DFT code, 4 runs (224 to 225 atoms): 191 to 300 s each on 16 vCPUs (AMD EPYC).", "r²SCAN relaxation in our DFT code, 10 runs (225 to 226 atoms): 17 to 43 s each on one H100.", "r²SCAN single point with a search for lower states in our DFT code (226 atoms): 15 s on one H100.", "HSE06 relaxation in our DFT code (226 atoms): 20 s on one H100.", "HSE06 single point with a search for lower states in our DFT code, 2 runs (226 atoms): 48 to 73 s each on one H100.", "HISS single point with a search for lower states in our DFT code (226 atoms): 69 s on one H100.", "HSE06 relaxation in our DFT code (226 atoms): 88 s on one H200."]}